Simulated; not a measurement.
{"formula": "Cu6Au2Zn3", "space_group": "P-1", "property": "Mössbauer parameters", "of": {"nucleus": "197Au"}, "method": {"name": "r²SCAN", "program": "dft", "known_error": "Those of linear gold(I) were 11 to 38% too small, and those of square-planar gold(III) up to 1.9 mm/s off, most of all where the measured one is near zero."}, "notes": ["Spin–orbit coupling is left out, which can move the gradients at and beside Au. In our tests it moved some heavy elements' by next to nothing, and Bi's in Bi₂Se₃ by over half.", "Where the asymmetry is near 1, the signs and Vzz's axis say little."], "values": {"sites": {"Au": {"isomer_shift_mm_per_s": null, "quadrupole_splitting_mm_per_s": -1.86, "Vzz_1e21_V_per_m2": -15.7, "asymmetry": 0.87, "Vzz_axis": "at 44° to its shortest bond (to Cu)"}}}, "structure": {"cell": {"a": 4.846, "b": 4.914, "c": 6.374, "alpha": 94.22, "beta": 98.14, "gamma": 94.39}, "sites": [["Cu", "2i", 0.1261, 0.8581, 0.6322], ["Cu", "2i", 0.1378, 0.4865, 0.1892], ["Cu", "2i", 0.4434, 0.7445, 0.9742], ["Au", "2i", 0.3109, 0.3803, 0.643], ["Zn", "1a", 0, 0, 0], ["Zn", "2i", 0.3578, 0.0264, 0.3172]], "relaxed_in": "r²SCAN", "starting_structure": "a calculated one from the Alexandria database"}, "ground_state": {"method": "r²SCAN", "program": "dft", "energy_above_hull_meV_per_atom": 92, "magnetic_order": "none"}, "notes_on_the_results": {"notes": ["The parameters are for atoms at rest. Velocities are for the γ ray of 77.3 keV. The splitting has the sign of eQVzz, for the ground level's tabulated quadrupole moment Q of +547 mb (Stone, IAEA, INDC(NDS)-0833, 2021).", "At Au the isomer shift comes out as +2.33 mm/s.", "By Löwdin's projections in the DFT code, Au's d orbitals hold 9.77 electrons, and dxy + dx²−y² − (dxz + dyz)/2 − dz² is +0.03, with z along the axis of Vzz. These counts move charge from anions to cations, so they compare only between sites with like neighbours, and to about 0.03 electron. A positive imbalance makes Vzz more positive, but uneven p orbitals, which aren't counted, often outweigh it.", "The isomer shift is against a source in Pt, from the density at the nucleus by a straight line that is fitted to the measured shifts of 12 sites. It misses those by nearly a fifth of their range, so the shift isn't given as a value."]}, "run_times": {"this_property": ["r²SCAN single point with electric field gradients (11 atoms, 1,300 k-points): 89 s on 16 vCPUs (Intel Xeon).", "r²SCAN single point with electric field gradients on a coarser k-mesh as a check (11 atoms, 600 k-points): 48 s on 4 vCPUs (Intel Xeon).", "r²SCAN single point (11 atoms, 600 k-points): 81 s on 16 vCPUs (Intel Xeon).", "Together these used 49 vCPU-minutes."]}}